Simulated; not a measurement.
{"formula": "MgSn2O5", "space_group": "Cmcm", "property": "point defect", "of": {"defect": "interstitial Sn"}, "method": {"name": "HSE06 supercell at one k-point, with the atoms held where r²SCAN left them after a search in PBEsol, and corrected for its size", "program": "VASP 6.6.1, with our DFT code for the band gap and the permittivities, and pydefect 0.10.1 for the correction", "known_error": "This sort of defect wasn't checked systematically, but donors' levels deeper than 0.1 eV were 0.3 eV from measured ones on average, and anion vacancies' 0.5 eV."}, "notes": ["Charges from +4 to 0 were calculated, in a supercell of 80 atoms whose images lie 10.2 Å apart. There, at one mean-value k-point, away from Γ, VASP relaxed 18 defect structures with PBEsol, and then, with r²SCAN, the best at each charge that the defect held. A relaxation stops, often at its first step in the second functional, once it is predicted to gain under 4 meV more in the first or 8 meV in the second, and that gain is counted. One that runs out of steps may have up to 50 meV left. The size correction (after Kumagai and Oba) uses a static permittivity of 8.1 to 10.8 by axis.", "VASP then ran HSE06 on four of the defect's structures and on the perfect cell, with the atoms held. Those are the states that were stable in r²SCAN or might become so, and the hybrid hasn't tested any other charge. The valence-band top is the perfect cell's highest level, moved by r²SCAN's step from its k-point to the true top, and the gap of 3.6 eV is HSE06's by our DFT code. These values leave out spin–orbit coupling, which hardly changes the ground state's gap.", "Only its likeliest places were calculated, so a lower one may have been missed. Only the nearest neighbours are listed, so longer bonds may be left out.", "The remaining notes are on the crystal's structure and ground state.", "The gap in r²SCAN is typically 20 to 30% too narrow, by our tests."], "caution": "Some of these results are doubtful; see the notes after them.", "values": {"host_band_gap_eV": 3.6, "stable_charges": [4, 2, 1, 0], "further_charges_may_be_stable": true, "transition_levels": [{"charges": "+4/+2", "above_valence_band_eV": 1.87, "below_conduction_band_eV": 1.73}, {"charges": "+2/+1", "above_valence_band_eV": 3.41, "below_conduction_band_eV": 0.19, "kind": "shallow donor"}, {"charges": "+1/0", "above_valence_band_eV": 3.55, "below_conduction_band_eV": 0.05, "kind": "shallow donor"}]}, "structure": {"cell": {"a": 3.941, "b": 10.319, "c": 10.214}, "sites": [["Mg", "4c", 0, 0.1877, 0.25], ["Sn", "8f", 0, 0.1356, 0.5666], ["O", "4c", 0, 0.7745, 0.25], ["O", "8f", 0, 0.0516, 0.1151], ["O", "8f", 0, 0.3059, 0.0642]], "relaxed_in": "r²SCAN", "starting_structure": "a calculated one from the Materials Project"}, "ground_state": {"method": "r²SCAN", "program": "our DFT code", "energy_above_hull_meV_per_atom": 57, "magnetic_order": "none"}, "notes_on_the_results": {"notes": ["As the Fermi level rises through the gap, the defect's charge goes from +4 to +2, then +1, then 0. (+4/+2) lies 1.87 eV above the valence-band top and 1.73 eV below the conduction-band bottom. It takes more than one electron at once (negative U), and there the charge +3 lies 0.24 eV higher. (+2/+1) is shallow: no deeper state of its electron was found, and a hydrogen-like model with a calculated band mass of 0.3 free-electron masses binds it by roughly 0.19 eV. (+1/0) is shallow: no deeper state of its electron was found, and a hydrogen-like model with a calculated band mass of 0.3 free-electron masses binds it by roughly 0.048 eV. No negative state was found to be stable in the gap.", "Counting from the valence-band top, the study from r²SCAN's energies, in the same gap, has (+4/+2) at 1.82 eV; (+2/+1) shallow, about 0.19 eV from the conduction-band bottom by a hydrogen-like model; (+1/0) shallow, about 0.048 eV from the conduction-band bottom by a hydrogen-like model.", "At a charge of +2, it has 5 O at 2.27 to 2.37 Å. At a charge of +4, it has 6 O at 2.09 to 2.18 Å, and one O atom has moved 0.8 Å towards it.", "In HSE06 some of the charge is in a band at a charge of +1, so that state is left out.", "No run was made at a negative charge, since the search stops where PBEsol shows no level of the defect's own for more electrons, so such a state isn't ruled out. No search was made for a distortion that traps its electron on the host's atoms, and one so light is taken to stay free.", "These further numbers aren't settled. A state at a charge of +1 isn't counted, since some of the charge is in a band. If it is counted, then by HSE06's own states, at +4, +3, +2 and +1, (+2/+1) lies 0.16 eV inside the conduction band. The energy of so spread an electron depends on the cell. At its one k-point, the perfect crystal's lowest empty level lies 0.72 eV above the conduction-band bottom, and the electron gains up to 0.13 eV by exchange with itself.", "A shallow level's depth isn't the hybrid's own, since the model takes its mass and permittivity from the study in r²SCAN. HSE06 often makes so wide a gap too narrow, by a few tenths of an eV or, in the widest, by over 2 eV, so levels may lie further from one edge or both than is given, and one just inside the true gap may be missed."]}, "run_times": {"this_property": ["Our DFT code, r²SCAN single point (16 atoms, 48 k-points): 13 s on 4 vCPUs (Intel Xeon Platinum 8488C).", "Our DFT code, HSE06 single point with band energies (16 atoms, 81 k-points, bands at 3 k-points): 86 s on 16 vCPUs (AMD EPYC).", "Our DFT code, r²SCAN single point with band energies (16 atoms, 96 k-points, bands at 4 k-points): 8 s on 4 vCPUs (Intel Xeon 6975P-C).", "Our DFT code, r²SCAN DFPT Γ-point phonons, permittivity and Born charges with their ground state (16 atoms, 80 k-points, further k-points of its own for the field's response): 88 s on 4 vCPUs (Intel Xeon 6975P-C).", "pydefect, finite-size charge corrections, 20 runs: 2 to 3 s each on 4 vCPUs (AMD EPYC), summing to 52 s.", "Its runs, timed or not, include those on the perfect crystal, and the semilocal search for the defect's structures."]}}